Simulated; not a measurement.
{"formula": "LaPdP", "space_group": "P6_3/mmc", "property": "electric field gradients and quadrupole couplings", "method": {"name": "r²SCAN", "program": "dft", "known_error": "In our tests on 74 crystals, 83 quadrupole couplings of various elements lay typically 10% from the measured ones, and within 25% four times in five, though small ones can be far off."}, "notes": ["The gradients are for atoms at rest. Vzz is the tensor's principal value of largest size. A coupling is the size of eQVzz/h, for the isotope's tabulated quadrupole moment Q (Stone, IAEA, INDC(NDS)-0833, 2021)."], "caution": "Some of these results are doubtful; see the notes after them.", "values": {"sites": {"La": {"Vzz_1e21_V_per_m2": -1.81, "asymmetry": 0.0, "Vzz_axis": "along c", "isotope": "139La", "quadrupole_coupling_size_MHz": 9.01, "highest_NQR_line_MHz": 1.93}, "Pd": {"Vzz_1e21_V_per_m2": null}, "P": {"Vzz_1e21_V_per_m2": -3.68, "asymmetry": 0.0}}}, "structure": {"cell": {"a": 4.28, "c": 7.992}, "sites": [["La", "2a", 0, 0, 0], ["Pd", "2c", "1/3", "2/3", 0.25], ["P", "2d", "1/3", "2/3", 0.75]], "relaxed_in": "r²SCAN", "starting_structure": "a calculated one from the Materials Project"}, "ground_state": {"method": "r²SCAN", "program": "dft", "energy_above_hull_meV_per_atom": 0, "magnetic_order": "none"}, "notes_on_the_results": {"notes": ["In 10²¹ V/m², Vzz comes out as +21.2 (asymmetry 0.00) at Pd. That isn't given as a value, since it's what is left of large parts that cancel, on which our codes have disagreed.", "At P, a coarser mesh of k-points may change the gradient by up to a quarter, or by 0.04 × 10²¹ V/m² where it is small."]}, "run_times": {"this_property": ["r²SCAN single point with electric field gradients (6 atoms, 3,971 k-points): 8 s on 16 vCPUs (Intel Xeon).", "r²SCAN single point with electric field gradients (6 atoms, 1,800 k-points): 25 s on 4 vCPUs (Intel Xeon).", "Together these used 3.8 vCPU-minutes."]}}